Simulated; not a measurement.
{"material": "amorphous SiO₂/largely crystalline HfO₂ with an oxide layer of 50% Sm and 50% Ti", "family": "dipole layers between amorphous silica and largely crystalline hafnia", "design": {"dopant": "Ti", "codopant": "Sm", "share": 50}, "added_cations_1e14_per_cm2": {"Sm": 3.63, "Ti": 3.63}, "method": "Learned potentials made this structure. NEP89 quenched the two films, and PET-MAD relaxed them, and then, with every mass set to 25 u, melted the middle of the stack at 5000 K, held it at 3200 K for 4.5 ps, cooled it to 1400 K in 9 ps and then to 100 K, and relaxed it. r²SCAN in our DFT code at 500 eV (PAW, Γ point, dipole correction) then relaxed it for up to 12 steps, towards 0.12 eV/Å. Atoms tagged 0 stayed where the potentials put them, and those tagged 2 moved as one body. The undoped stacks' and crystalline oxides' values were calculated beforehand in our DFT code, with the same PAW files. A threshold shift is the vacuum step of a blank, which is the same stack with a layer of HfO₂, less this stack's. The learned potential is poor for open 4f shells, so it melted Y in place of Sm, and only the DFT relaxation tells the two apart. There Sm is trivalent, with its 4f electrons held in the core, so their levels are left out of the gap.", "check_against_measurements": "This method missed its check: for six elements, differences between mean shifts were 0.32 V off, where 0.25 was allowed and predicting no change gives 0.44. That supports a large change's direction, and not its size. The other quantities are unchecked. No measured shift was compared for Sm. Measured with Ti alone, in other stacks: about +0.25 V for 1 nm of its oxide (Maeng et al., Applied Physics Letters 96, 082905, 2010).", "limits": "There is no silicon channel, gate metal or fixed charge, and the layer was put at the interface by hand. The potentials have no explicit long-range electrostatics. PET-MAD's energies favour large dipoles more than r²SCAN's do, so it probably exaggerates differences between layers. The slab's free faces can set its gap. The melt's height is fixed by an assumed volume for each oxide, which the added thickness mostly repeats.", "note": "This is one small glass. Its step scatters from glass to glass by 0.6 to 1.2 V, depending on the layer, so only the mean of many is a prediction. A state's shares are as our DFT code divides it among the atoms, and another division would give other shares.", "caution": "Some of these results are doubtful; see the notes after them.", "zero_of_the_shifts": "The blank only adds HfO₂ to HfO₂, which should shift nothing, yet its vacuum step lies 0.26 ± 0.05 V from that of the stack with no layer, for an unknown cause. So the zero of these shifts is unsure by about that much, and those from the blank were mostly more negative than the measured ones. This layer's mean shift is negative from the blank and positive from the stack with no layer, so the calculation doesn't show which way it moves a threshold.", "threshold_shift_of_all_cells_V": {"mean": -0.202, "standard_error": 0.065, "cells": 126, "mean_from_the_stack_with_no_layer": 0.062}, "r2SCAN": {"vacuum_step_hafnia_less_silica_eV": -2.822, "slab_gap_eV": 2.327, "highest_filled_state_shares": {"O": 0.95, "Si": 0.03, "Hf": 0.0, "Sm": 0.01, "Ti": 0.0}, "lowest_empty_state_shares": {"O": 0.19, "Si": 0.0, "Hf": 0.04, "Sm": 0.0, "Ti": 0.76}, "threshold_shift_V": 1.593, "largest_force_left_eV_per_angstrom": 0.095, "dopants": {"Sm": {"effective_coordination_number": 4.49, "oxygen_bond_angstrom": 2.27, "share_of_its_oxygens_on_Si": 0.39, "share_of_its_oxygens_on_Hf": 0.5}, "Ti": {"effective_coordination_number": 4.35, "oxygen_bond_angstrom": 1.855, "share_of_its_oxygens_on_Si": 0.25, "share_of_its_oxygens_on_Hf": 0.56}}, "Si_O_Si_bridges": 43, "oxygens_on_one_Si": 10, "O_O_bonds": 0}, "structure_from_the_learned_potentials": {"cell_angstrom": [10.5, 10.5, 29.0], "elements": "O Si O O Si Si O O O O O Si O Si O Si O O Si O O O O Si Si O Si O Si O Si O O O Si Si O O Si O O O Si O Si O Si Si Si O O O Si Si O O O Si O O O O O O O Si O O O O O O O O O Hf Hf O O O O O O O O Hf O O O O O O O Hf O O O O O O Hf Hf O O O O Hf O Hf Hf O O O Hf Hf O O O O Hf O O O Hf O Hf O O O Hf Hf Hf O Hf O Hf O Hf Hf Hf Hf O O Hf Sm O O O Sm Sm Sm O Ti O O Ti Ti O O O O O O Ti O O", "tags": "1000001100100110001011011011110010101011100100010011000011100010000010102122111222221221122212122111122111111221111212211121222222222211112211111111111111111111111111", "positions_angstrom": [[8.465, 9.38, 9.574], [5.124, 1.172, 6.126], [5.323, 3.706, 8.464], [8.865, 1.651, 5.829], [7.66, 2.62, 6.348], [10.136, 1.412, 6.799], [3.298, 2.055, 14.426], [3.507, 0.717, 10.154], [8.237, 4.099, 6.095], [4.528, 6.225, 8.47], [6.757, 6.107, 12.909], [8.641, 9.618, 7.956], [7.549, 8.554, 5.104], [3.146, 0.872, 13.367], [5.233, 4.419, 14.782], [0.167, 6.698, 8.49], [8.772, 8.165, 7.254], [3.753, 8.69, 8.931], [2.794, 9.967, 9.328], [9.89, 0.076, 7.677], [7.042, 1.646, 12.562], [4.577, 0.729, 12.545], [0.75, 8.021, 7.694], [8.246, 6.722, 12.759], [2.542, 1.797, 10.897], [2.434, 0.303, 7.99], [7.23, 8.746, 10.537], [8.844, 7.157, 14.173], [2.921, 4.619, 11.384], [3.225, 4.61, 9.809], [5.025, 7.752, 8.514], [9.002, 6.321, 5.285], [5.978, 1.83, 10.227], [10.246, 2.674, 7.827], [8.195, 1.16, 13.609], [6.013, 2.256, 8.661], [9.996, 4.128, 10.044], [3.163, 4.462, 7.066], [10.377, 2.656, 9.483], [1.374, 5.106, 11.607], [6.401, 9.946, 11.189], [3.552, 1.296, 5.746], [1.809, 5.321, 6.764], [9.545, 1.488, 10.154], [9.44, 5.14, 6.314], [1.423, 5.681, 8.317], [2.34, 0.419, 6.38], [10.399, 5.385, 10.977], [8.935, 7.883, 5.645], [7.305, 10.165, 7.231], [1.506, 9.523, 10.142], [8.734, 2.341, 14.57], [4.047, 4.688, 8.458], [1.264, 8.144, 6.144], [5.156, 1.198, 7.764], [0.493, 4.634, 6.044], [6.251, 7.88, 9.595], [5.928, 0.945, 11.626], [1.448, 2.356, 9.862], [9.471, 5.82, 7.791], [0.996, 1.225, 5.974], [10.416, 8.448, 5.241], [9.279, 5.642, 12.095], [2.024, 6.709, 5.898], [6.22, 2.295, 5.636], [6.49, 9.203, 6.183], [7.465, 2.416, 7.952], [5.609, 8.139, 7.038], [10.381, 6.784, 10.071], [2.268, 9.375, 5.857], [3.229, 3.043, 11.674], [5.518, 10.246, 5.448], [4.444, 5.003, 23.846], [2.967, 4.877, 19.851], [6.928, 10.252, 22.078], [8.403, 3.252, 23.465], [9.307, 6.77, 19.765], [5.526, 8.39, 20.176], [0.185, 8.491, 20.3], [1.678, 3.249, 22.079], [4.446, 8.501, 23.843], [6.926, 3.253, 22.083], [9.651, 3.261, 21.878], [4.446, 1.502, 23.843], [2.398, 6.722, 18.362], [5.814, 5.003, 22.373], [4.404, 10.254, 21.886], [2.708, 3.114, 17.988], [4.511, 7.103, 14.774], [1.679, 6.749, 22.082], [2.004, 1.497, 23.893], [9.698, 1.504, 23.831], [7.995, 3.166, 18.265], [0.565, 4.999, 22.365], [0.236, 10.218, 18.336], [7.258, 8.503, 23.894], [2.003, 4.997, 23.895], [8.236, 1.428, 20.002], [2.977, 8.469, 20.086], [3.041, 1.509, 19.965], [1.569, 1.388, 18.463], [0.568, 8.498, 22.362], [4.4, 6.754, 21.887], [5.497, 5.034, 20.064], [7.726, 5.046, 16.578], [0.316, 1.523, 20.241], [6.776, 1.496, 18.583], [0.151, 3.007, 18.168], [3.552, 7.027, 16.447], [0.569, 1.498, 22.362], [7.259, 1.501, 23.893], [0.066, 5.065, 16.578], [5.539, 1.516, 20.232], [9.464, 10.312, 19.84], [4.089, 3.238, 19.717], [2.004, 8.5, 23.893], [8.197, 0.748, 17.318], [6.928, 6.752, 22.083], [1.681, 10.25, 22.076], [1.446, 4.836, 18.036], [5.434, 3.114, 18.048], [8.11, 8.866, 19.595], [9.697, 5.004, 23.839], [9.444, 3.237, 19.794], [9.699, 8.501, 23.834], [8.404, 6.75, 23.466], [4.399, 3.257, 21.888], [9.651, 6.753, 21.877], [7.257, 5.002, 23.896], [3.149, 3.248, 23.472], [8.405, 10.25, 23.463], [5.816, 1.501, 22.371], [9.654, 10.253, 21.877], [3.151, 10.248, 23.469], [7.583, 6.76, 18.572], [6.877, 4.862, 18.421], [2.794, 10.191, 18.312], [3.989, 6.674, 19.79], [3.15, 6.748, 23.472], [5.817, 8.502, 22.371], [4.181, 10.202, 19.775], [8.253, 4.919, 19.967], [0.236, 5.072, 19.936], [1.48, 8.547, 18.624], [10.239, 10.265, 11.112], [8.102, 7.976, 11.659], [2.072, 8.464, 16.487], [7.413, 0.083, 14.629], [3.91, 3.278, 15.961], [9.042, 6.779, 16.245], [9.188, 3.34, 16.339], [7.497, 8.562, 16.784], [5.138, 5.76, 13.661], [10.067, 9.477, 15.584], [10.292, 7.272, 18.121], [1.36, 9.993, 15.593], [8.344, 9.988, 16.006], [1.448, 1.069, 16.401], [5.734, 10.194, 18.339], [1.931, 1.003, 12.201], [2.509, 10.081, 14.178], [4.992, 7.065, 17.956], [2.86, 5.187, 16.407], [6.632, 8.412, 18.535], [3.885, 5.478, 12.331], [9.365, 0.322, 12.918]]}, "structure_after_r2SCAN": {"cell_angstrom": [10.5, 10.5, 29.0], "elements": "O Si O O Si Si O O O O O Si O Si O Si O O Si O O O O Si Si O Si O Si O Si O O O Si Si O O Si O O O Si O Si O Si Si Si O O O Si Si O O O Si O O O O O O O Si O O O O O O O O O Hf Hf O O O O O O O O Hf O O O O O O O Hf O O O O O O Hf Hf O O O O Hf O Hf Hf O O O Hf Hf O O O O Hf O O O Hf O Hf O O O Hf Hf Hf O Hf O Hf O Hf Hf Hf Hf O O Hf Sm O O O Sm Sm Sm O Ti O O Ti Ti O O O O O O Ti O O", "tags": "1000001100100110001011011011110010101011100100010011000011100010000010102122111222221221122212122111122111111221111212211121222222222211112211111111111111111111111111", "positions_angstrom": [[8.443, 9.364, 9.555], [5.124, 1.172, 6.126], [5.323, 3.706, 8.464], [8.865, 1.651, 5.829], [7.66, 2.62, 6.348], [10.136, 1.412, 6.799], [3.343, 1.904, 14.414], [3.489, 0.715, 10.155], [8.237, 4.099, 6.095], [4.528, 6.225, 8.47], [6.781, 6.134, 12.78], [8.641, 9.618, 7.956], [7.549, 8.554, 5.104], [3.161, 0.738, 13.344], [5.404, 4.366, 14.615], [0.167, 6.698, 8.49], [8.772, 8.165, 7.254], [3.753, 8.69, 8.931], [2.797, 9.959, 9.316], [9.89, 0.076, 7.677], [7.003, 1.566, 12.565], [4.57, 0.614, 12.506], [0.75, 8.021, 7.694], [8.277, 6.749, 12.727], [2.504, 1.754, 10.919], [2.434, 0.303, 7.99], [7.234, 8.714, 10.509], [8.8, 7.215, 14.162], [2.911, 4.581, 11.367], [3.212, 4.564, 9.799], [5.025, 7.752, 8.514], [9.002, 6.321, 5.285], [5.97, 1.8, 10.222], [10.246, 2.674, 7.827], [8.158, 1.101, 13.605], [6.013, 2.256, 8.661], [9.974, 4.12, 10.06], [3.163, 4.462, 7.066], [10.311, 2.637, 9.487], [1.378, 5.085, 11.611], [6.403, 9.897, 11.172], [3.552, 1.296, 5.746], [1.809, 5.321, 6.764], [9.428, 1.492, 10.139], [9.44, 5.14, 6.314], [1.423, 5.681, 8.317], [2.34, 0.419, 6.38], [10.409, 5.376, 10.971], [8.935, 7.883, 5.645], [7.305, 10.165, 7.231], [1.536, 9.475, 10.14], [8.693, 2.332, 14.485], [4.047, 4.688, 8.458], [1.264, 8.144, 6.144], [5.156, 1.198, 7.764], [0.493, 4.634, 6.044], [6.254, 7.837, 9.594], [5.912, 0.888, 11.589], [1.356, 2.274, 9.932], [9.471, 5.82, 7.791], [0.996, 1.225, 5.974], [10.416, 8.448, 5.241], [9.335, 5.657, 12.137], [2.024, 6.709, 5.898], [6.22, 2.295, 5.636], [6.49, 9.203, 6.183], [7.465, 2.416, 7.952], [5.609, 8.139, 7.038], [10.387, 6.776, 10.075], [2.268, 9.375, 5.857], [3.185, 3.008, 11.69], [5.518, 10.246, 5.448], [4.719, 4.816, 23.872], [3.255, 4.692, 19.887], [7.204, 10.065, 22.104], [8.678, 3.066, 23.491], [9.594, 6.601, 19.786], [5.809, 8.206, 20.21], [0.478, 8.31, 20.335], [1.954, 3.062, 22.105], [4.721, 8.314, 23.868], [7.201, 3.066, 22.108], [9.926, 3.074, 21.904], [4.722, 1.315, 23.868], [2.68, 6.548, 18.405], [6.089, 4.816, 22.398], [4.679, 10.067, 21.911], [3.018, 2.918, 18.018], [4.632, 7.044, 14.759], [1.954, 6.562, 22.107], [2.279, 1.31, 23.918], [9.974, 1.317, 23.857], [8.299, 2.994, 18.332], [0.84, 4.813, 22.39], [0.513, 10.029, 18.366], [7.533, 8.316, 23.919], [2.278, 4.81, 23.92], [8.528, 1.214, 19.998], [3.265, 8.299, 20.116], [3.322, 1.32, 19.997], [1.852, 1.207, 18.488], [0.843, 8.311, 22.388], [4.675, 6.568, 21.913], [5.778, 4.86, 20.088], [7.965, 4.849, 16.605], [0.6, 1.324, 20.269], [7.072, 1.325, 18.605], [0.476, 2.844, 18.229], [3.799, 6.877, 16.475], [0.844, 1.312, 22.387], [7.534, 1.314, 23.918], [0.375, 4.906, 16.604], [5.826, 1.355, 20.259], [9.754, 10.108, 19.878], [4.373, 3.052, 19.73], [2.279, 8.313, 23.919], [8.439, 0.66, 17.216], [7.203, 6.565, 22.109], [1.956, 10.063, 22.102], [1.748, 4.651, 18.046], [5.751, 2.94, 18.079], [8.397, 8.674, 19.628], [9.972, 4.818, 23.864], [9.746, 3.073, 19.82], [9.974, 8.314, 23.859], [8.68, 6.564, 23.492], [4.674, 3.071, 21.913], [9.926, 6.566, 21.903], [7.532, 4.815, 23.922], [3.424, 3.061, 23.497], [8.68, 10.064, 23.489], [6.091, 1.315, 22.397], [9.93, 10.066, 21.903], [3.426, 10.061, 23.495], [7.89, 6.592, 18.558], [7.176, 4.682, 18.455], [3.095, 10.012, 18.32], [4.269, 6.494, 19.815], [3.426, 6.561, 23.497], [6.092, 8.316, 22.396], [4.468, 10.028, 19.796], [8.542, 4.759, 19.995], [0.522, 4.894, 19.989], [1.765, 8.369, 18.656], [10.203, 10.204, 11.096], [8.159, 7.989, 11.622], [2.29, 8.288, 16.511], [7.392, 0.06, 14.689], [4.264, 3.073, 15.914], [9.282, 6.659, 16.235], [9.466, 3.108, 16.307], [7.687, 8.467, 16.823], [5.196, 5.742, 13.559], [10.221, 9.312, 15.617], [10.591, 7.103, 18.167], [1.52, 9.807, 15.632], [8.47, 9.864, 15.923], [1.631, 0.886, 16.436], [6.031, 10.024, 18.39], [1.93, 0.932, 12.231], [2.576, 9.92, 14.155], [5.271, 6.912, 17.973], [3.165, 5.021, 16.46], [6.897, 8.217, 18.559], [3.892, 5.458, 12.291], [9.357, 0.234, 13.02]]}, "notes_on_the_results": {"known_limit": "Where our DFT code holds a lanthanide's 4f shell in the core, it uses pslibrary's PAW files with an added f projector. That projector was set by agreement with VASP, so a repeat in VASP isn't wholly independent. "}, "run_times": ["melt and quench of 2 cells with the learned potential PET-MAD, 64 runs (166 atoms): 2,433 to 7,972 s each on 4 vCPUs (AMD EPYC, Intel Xeon).", "r²SCAN relaxation in our DFT code, 128 runs (166 atoms): 126 to 1,040 s each on 16 vCPUs (AMD EPYC, Intel Xeon).", "HSE06 single point in our DFT code, 4 runs (166 atoms): 474 to 921 s each on 16 vCPUs (AMD EPYC)."]}